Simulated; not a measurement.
{"formula": "AcGaF6", "space_group": "R-3m", "property": "band gap", "method": {"name": "HSE06, without phonons or spin–orbit coupling, but for the values that name the coupling", "program": "dft"}, "notes": ["The change that spin–orbit coupling makes to the gap is from HSE06 made self-consistent with it."], "values": {"band_gap_eV": 8.61, "gap_type": "direct", "valence_top_at": "Γ", "conduction_bottom_at": "Γ", "least_direct_gap_eV": 8.61, "band_gap_with_spin_orbit_eV": 8.61, "least_direct_gap_with_spin_orbit_eV": 8.61}, "structure": {"cell": {"a": 7.144, "c": 6.942}, "sites": [["Ga", "3a", 0, 0, 0], ["Ac", "3b", 0, 0, 0.5], ["F", "18h", 0.1192, 0.8808, 0.1689]], "relaxed_in": "r²SCAN", "starting_structure": "a calculated one from the Open Quantum Materials Database"}, "ground_state": {"method": "r²SCAN", "program": "dft", "energy_above_hull_meV_per_atom": 1, "band_gap_eV": 7.17, "band_gap_with_spin_orbit_eV": 7.18, "magnetic_order": "none"}, "notes_on_the_results": {"on_the_method": {"known_error": "In our tests on 19 halides to which it gave over 6 eV, HSE06 was 2 eV narrower than the measured gap on average."}}, "run_times": {"this_property": ["HSE06 single point with band energies (8 atoms, 54 k-points, bands at 1 k-point): 13 s on 16 vCPUs (Intel Xeon).", "HSE06 single point (8 atoms, 54 k-points): 9 s on 16 vCPUs (Intel Xeon).", "HSE06+SOC single point (8 atoms, 54 k-points): 1.9 min on 16 vCPUs (Intel Xeon).", "Together these used 36 vCPU-minutes."]}}